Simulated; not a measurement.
{"formula": "Ti6RuGa3", "space_group": "P2_1/m", "property": "Mössbauer parameters", "of": {"nucleus": "99Ru"}, "method": {"name": "r²SCAN", "program": "dft", "known_error": "In our tests its isomer shifts missed 11 measured ones by 0.06 mm/s on average, of a range of 1.9."}, "notes": ["The parameters are for atoms at rest. Velocities are for the γ ray of 89.4 keV. The coupling is eQVzz, for the excited level's tabulated quadrupole moment Q of +231 mb (Stone, IAEA, INDC(NDS)-0833, 2021).", "The hyperfine field rests on the calculated magnetic order, leaves out its orbital and dipolar parts, which can be as large, and isn't given as a value. In our tests on two oxides, with parallel spins, it was 0.9 and 2.9 times the measured one.", "The isomer shift is against Ru metal, from the density at the nucleus by a straight line that is fitted to the measured shifts of 11 sites. Four of those are complex ions, which we calculated in salts of our own choice. We haven't compared this nucleus's calculated couplings with measured ones.", "The gradients are those of the magnetic state, whose order, uneven filling of the orbitals or slight distortion can give a site a gradient or an asymmetry that the structure's symmetry forbids.", "The remaining notes are on the crystal's structure and ground state.", "r²SCAN can give a metal moments that are too large, or that the real one lacks, and can choose the wrong order."], "values": {"sites": {"Ru": {"isomer_shift_mm_per_s": 0.11, "quadrupole_coupling_mm_per_s": 0.41, "Vzz_1e21_V_per_m2": 5.25, "asymmetry": 0.49, "Vzz_axis": "at 47° to its shortest bond (to Ti)", "contact_hyperfine_field_T": null}}}, "structure": {"cell": {"a": 7.578, "b": 4.529, "c": 9.632, "beta": 109.33}, "sites": [["Ti", "2e", 0.0379, 0.25, 0.4152], ["Ti", "2e", 0.2585, 0.25, 0.0099], ["Ti", "2e", 0.3466, 0.25, 0.31], ["Ti", "2e", 0.4312, 0.25, 0.6164], ["Ti", "2e", 0.6451, 0.25, 0.1995], ["Ti", "2e", 0.8446, 0.25, 0.8147], ["Ru", "2e", 0.5487, 0.25, 0.903], ["Ga", "2e", 0.1434, 0.25, 0.7162], ["Ga", "2e", 0.7259, 0.25, 0.5192], ["Ga", "2e", 0.9571, 0.25, 0.1149]], "relaxed_in": "r²SCAN", "starting_structure": "a calculated one from the Alexandria database"}, "ground_state": {"method": "r²SCAN", "program": "dft", "energy_above_hull_meV_per_atom": 91, "magnetic_order": "antiferromagnetic"}, "notes_on_the_results": {"notes": ["At Ru the calculation gives a contact hyperfine field of size 3.0 T.", "By Löwdin's projections, Ru's d orbitals hold 7.35 electrons, and dxy + dx²−y² − (dxz + dyz)/2 − dz² is +0.06, with z along the axis of Vzz. These counts move charge from anions to cations, so they compare only between sites with like neighbours, and to about 0.03 electron. A positive imbalance makes Vzz more positive, but uneven p orbitals, which aren't counted, often outweigh it."]}, "run_times": {"this_property": ["r²SCAN single point with electric field gradients, 2 runs (40 atoms, spin-polarised): 5.9 min (84 k-points) and 9.0 min (180 k-points) on 16 vCPUs (Intel Xeon).", "r²SCAN single point (40 atoms, 144 k-points, spin-polarised): 6.7 min on 16 vCPUs (Intel Xeon).", "Together these used 5.7 vCPU-hours."]}}